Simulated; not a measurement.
{"formula": "Ca3Y3N5", "space_group": "P-1", "property": "band gap under pressure", "method": {"name": "r²SCAN, from cells of slightly less and more volume with the shape and atoms relaxed, at 0 K", "program": "dft", "known_error": "In our tests of r²SCAN on nine mostly stiff crystals without moments, the gap's dE/d ln V was on average 1.0 eV from the measured one and its dE/dP 7 meV per GPa, though a soft crystal's error per GPa can be many times that."}, "caution": "The crystal's structure or ground state is in some doubt; see the notes after the results.", "structure": {"cell": {"a": 6.107, "b": 7.033, "c": 9.35, "alpha": 79.06, "beta": 79.04, "gamma": 72.45}, "sites": [["Ca", "2i", 0.1988, 0.4125, 0.1056], ["Ca", "2i", 0.2309, 0.2428, 0.7426], ["Ca", "2i", 0.2626, 0.0806, 0.4099], ["Y", "2i", 0.2353, 0.7874, 0.7425], ["Y", "2i", 0.2364, 0.5879, 0.4445], ["Y", "2i", 0.2411, 0.9472, 0.0734], ["N", "2i", 0.019, 0.7559, 0.9897], ["N", "2i", 0.0218, 0.5829, 0.6634], ["N", "2i", 0.0232, 0.9109, 0.3161], ["N", "2i", 0.4875, 0.7326, 0.517], ["N", "2i", 0.4941, 0.9042, 0.8485]], "relaxed_in": "r²SCAN", "starting_structure": "a calculated one from the Alexandria database"}, "values": {"gap_slope_with_pressure_meV_per_GPa": -18.3, "gap_slope_with_log_volume_eV": 1.68, "least_direct_gap_slope_with_log_volume_eV": 1.68, "hydrostatic_bulk_modulus_GPa": 91.5}, "ground_state": {"method": "r²SCAN", "program": "dft", "energy_above_hull_meV_per_atom": 91, "band_gap_eV": 0.34, "magnetic_order": "none"}, "notes_on_the_results": {"notes": ["With 1% less and more volume (steps of 0.01 in ln V), and the shape and atoms relaxed, the pressure changes by +0.94 and −0.89 GPa, which is a bulk modulus of 91.5 GPa. Each 1% of volume changes a by 0.33%, b by 0.30% and c by 0.39%, and the angles too.", "The r²SCAN gap changes by −16 meV when squeezed and by +17 meV when stretched, so dE/d ln V is 1.68 eV and dE/dP is −18.3 meV per GPa.", "The gap stays direct, so the least direct gap has nearly the same slope.", "The remaining notes are on the crystal's structure and ground state.", "In r²SCAN, a gap as narrow as this crystal's is often half the real one, or less."]}, "run_times": {"this_property": ["r²SCAN relaxation in a fixed cell, 9 runs (22 atoms, 108 k-points): from 21 s (3 steps) to 1.7 min (5 steps) on 16 vCPUs, summing to 7.7 min.", "r²SCAN single point with band energies, 3 runs (22 atoms, 60 k-points, bands at 76 k-points): 11 to 55 s each on 16 vCPUs, summing to 83 s.", "Together these used 2.4 vCPU-hours."]}}